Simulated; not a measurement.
{"formula": "C15H13ClO4", "space_group": "P-1", "property": "effective masses", "method": {"name": "r²SCAN+rVV10 without spin–orbit coupling or phonons, as the bare bands' conductivity masses, averaged over each edge's carriers at 300 K", "program": "The DFT code and BoltzTraP2 26.3.1"}, "notes": ["A carrier's mass is the harmonic mean over directions.", "The distance to the next band is the least at one k-point, among the states within 0.1 eV of the edge.", "A density-of-states mass gives the effective density of states at 300 K, and can lie under the conductivity mass where a band isn't parabolic.", "Coordinates of k are in the reciprocal axes of the conventional cell.", "The remaining notes are on the crystal's structure and ground state.", "In a crystal of molecules, the gap in r²SCAN+rVV10 was typically 35 to 45% narrower than by G₀W₀ in our tests."], "values": {"electron_mass_mₑ": 5.4, "electron_masses_by_direction_mₑ": {"at 5° from b": 2.7, "at 11° from a": 6.4, "at 3° from the normal to the ab plane": 36}, "electron_density_of_states_mass_mₑ": 4.7, "effective_density_of_conduction_states_at_300_K_per_cm3": 2.6e+20, "conduction_bottom_at": "zone-boundary point k = (0, 0.5, −0.5)", "distance_to_the_next_conduction_band_eV": 0.13, "hole_mass_mₑ": 20, "hole_masses_by_direction_mₑ": {"at 6° from a": 10, "at 6° from [01−1]": 34, "at 22° from [011]": 47}, "hole_density_of_states_mass_mₑ": 10, "effective_density_of_valence_states_at_300_K_per_cm3": 8e+20, "valence_top_at": "zone-boundary point k = (−0.5, 0.5, 0.5)", "distance_to_the_next_valence_band_eV": 0.0}, "structure": {"cell": {"a": 7.807, "b": 9.169, "c": 9.827, "alpha": 102.44, "beta": 105.3, "gamma": 105.5}, "sites": [["C", "2i", 0.0281, 0.128, 0.3529], ["C", "2i", 0.0465, 0.3067, 0.8959], ["C", "2i", 0.0972, 0.83, 0.1992], ["C", "2i", 0.1249, 0.3279, 0.0592], ["C", "2i", 0.1511, 0.4893, 0.7383], ["C", "2i", 0.156, 0.4473, 0.8685], ["C", "2i", 0.1764, 0.9588, 0.1417], ["C", "2i", 0.1895, 0.859, 0.3587], ["C", "2i", 0.2293, 0.132, 0.3798], ["C", "2i", 0.272, 0.6355, 0.7476], ["C", "2i", 0.2831, 0.4895, 0.1313], ["C", "2i", 0.2881, 0.5539, 0.0056], ["C", "2i", 0.3727, 0.2896, 0.4812], ["C", "2i", 0.3968, 0.7437, 0.8839], ["C", "2i", 0.4037, 0.7009, 0.0116], ["H", "2i", 0.001, 0.1452, 0.4572], ["H", "2i", 0.0087, 0.2241, 0.3089], ["H", "2i", 0.012, 0.3181, 0.106], ["H", "2i", 0.0515, 0.4106, 0.6321], ["H", "2i", 0.0749, 0.9834, 0.7264], ["H", "2i", 0.1742, 0.2298, 0.0746], ["H", "2i", 0.2567, 0.5684, 0.218], ["H", "2i", 0.2677, 0.6692, 0.6478], ["H", "2i", 0.3484, 0.3172, 0.5865], ["H", "2i", 0.3559, 0.3813, 0.4296], ["H", "2i", 0.4199, 0.4791, 0.1836], ["H", "2i", 0.4872, 0.8593, 0.891], ["H", "2i", 0.5151, 0.2857, 0.501], ["O", "2i", 0.1751, 0.9466, 0.0163], ["O", "2i", 0.2103, 0.7577, 0.4168], ["O", "2i", 0.2642, 0.0121, 0.446], ["O", "2i", 0.2692, 0.1048, 0.2445], ["Cl", "2i", 0.4457, 0.1665, 0.8167]], "relaxed_in": "r²SCAN+rVV10", "starting_structure": "a measured one from the Crystallography Open Database"}, "ground_state": {"method": "r²SCAN+rVV10", "program": "dft", "energy_above_hull_meV_per_atom": 211, "magnetic_order": "none"}, "notes_on_the_results": {"on_the_method": {"known_error": "We have no test on crystals of molecules or on bands as narrow as its electrons' and holes', whose masses depend strongly on the functional, and whose real carriers often hop as small polarons."}}, "run_times": {"this_property": ["r²SCAN+rVV10 single point with band energies, 4 runs (66 atoms, 18 k-points): from 20 s (bands at 50 k-points) to 86 s (bands at 320 k-points) on 16 vCPUs (Intel Xeon), summing to 3.3 min.", "BoltzTraP2, band interpolation and Boltzmann transport (66 atoms, 6 bands, 310 irreducible k-points): 4 s on 4 vCPUs (AMD EPYC).", "Together these used 53 vCPU-minutes."]}}